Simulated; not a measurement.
{"formula": "BiF3", "space_group": "Cmcm", "property": "refractive index and optical absorption", "method": {"name": "r²SCAN by independent particles, moved to HSE06's gap, without excitons, local fields, phonons or spin–orbit coupling", "program": "dft", "known_error": "In our tests on 54 crystals with direct gaps over 1.2 eV, it missed the refractive index measured below the gap by 3% on average, while Abbe numbers were about a quarter too high, and absorption near the edge was often only half the measured."}, "notes": ["If p, d or f levels of Bi form a band edge, spin–orbit coupling mixes them, which can brighten a weak or forbidden transition, though not one that parity forbids, and can shrink the spread between polarisations.", "The onsets share the error of HSE06's gap. In our tests on 56 compounds of Tl, Pb or Bi, HSE06 without spin–orbit coupling missed the measured gap by 0.5 eV on average, and was usually too wide.", "Coordinates of k are in the reciprocal axes of the conventional cell.", "The remaining notes are on the crystal's structure and ground state.", "Without spin–orbit coupling, the gap in r²SCAN of a compound of Pb, Bi or Po can be far wider than the real one, as it is in PbTe and Bi₂Te₃.", "With spin–orbit coupling a gap in r²SCAN is usually too narrow, so it needn't be nearer the real one than the gap without."], "caution": "Some of these results are doubtful; see the notes after them.", "values": {"refractive_index_at_long_wavelengths": 1.83, "electronic_permittivity": 3.35, "refractive_index_at_589_nm": 1.86, "refractive_index_at_589_nm_by_polarisation": {"along a": 1.88, "along b": 1.84, "along c": 1.86}, "birefringence_at_long_wavelengths": 0.04, "birefringence_at_589_nm": 0.04, "abbe_number": 42, "onset_of_direct_absorption_at_1_per_μm_eV": 6.47, "onset_above_band_gap_eV": 0.07, "onset_of_direct_absorption_at_10_per_μm_eV": 6.83, "direct_absorption_at_589_nm_per_μm": 0, "efficiency_of_an_ideal_solar_cell_0.5_μm_thick_by_direct_absorption_percent": 0.0}, "measured": ["Measured on BiF3 (cubic, Fm-3m): refractive index 1.74 (at 589 nm).", "Measured on BiF3 (phase not stated): refractive index 1.64 (at 10000 nm).", "Measured on BiF3 (phase not stated): refractive index 1.74 (at 589 nm)."], "structure": {"cell": {"a": 3.818, "b": 7.868, "c": 7.248}, "sites": [["Bi", "4c", 0, 0.2494, 0.25], ["F", "4c", 0, 0.968, 0.25], ["F", "8f", 0, 0.3358, 0.5732]], "relaxed_in": "r²SCAN", "starting_structure": "a calculated one from the Alexandria database"}, "ground_state": {"method": "r²SCAN", "program": "dft", "energy_above_hull_meV_per_atom": 10, "magnetic_order": "none"}, "notes_on_the_results": {"notes": ["Every transition is moved up by 0.87 eV, which makes the least direct gap 6.40 eV, as in HSE06. That is also its band gap.", "The transition across r²SCAN's least direct gap, at a point near k = (0, 1, 0.27), is weak: its Kane energy 2|p|²/m is 0.54 eV, as a mean over polarisations (0.00 along a, 0.00 along b and 1.6 along c). The first transition at that point whose mean Kane energy is 1 eV or more lies 0.37 eV higher.", "Some polarisation reaches 1 per μm at 6.41 eV, and at 7.08 eV all of them do, a spread of 0.67 eV. By axis, it is first reached at 7.08 eV along a, 6.59 eV along b and 6.41 eV along c.", "Up to 13 eV, the mean ε₂, smoothed by 0.1 eV, has peaks of 7.4 at 7.5 eV, 6.8 at 8.7 eV, 6.8 at 9.6 eV and 3.1 at 10.7 eV.", "Spin–orbit coupling, which is left out, narrows the least direct gap by 0.88 eV, and may move the onsets by as much.", "The remaining notes are on the crystal's structure and ground state.", "The crystal lies 10 meV per atom above another structure of this formula, in space group Pnma."]}, "run_times": {"this_property": ["HSE06 single point with band energies (8 atoms, 75 k-points, bands at 8 k-points): 11 s on 16 vCPUs (AMD EPYC).", "r²SCAN single point with independent-particle optics (8 atoms, 180 k-points, 90-point k-mesh for the optics, 62 bands, k·p interpolation between the k-points): 23 s on 4 vCPUs (AMD EPYC).", "r²SCAN single point with independent-particle optics (8 atoms, 180 k-points, 1 k-point for the optics, 17 empty bands): 7 s on 4 vCPUs (AMD EPYC).", "Together these used 4.9 vCPU-minutes."]}}